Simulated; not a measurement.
{"formula": "Hf2SnC", "space_group": "P6_3/mmc", "property": "formation and cohesive energy", "units": {"formation energy": "eV per atom", "cohesive energy": "eV per atom"}, "notes": ["These energies are for 0 K, without zero-point motion, and without spin–orbit coupling unless their method names it.", "The starting structure is a calculated one from the Materials Project, with 8 atoms in the primitive cell.", "A method without structure_from relaxed the crystal itself. Its time sums all of its runs on this crystal, with any search of magnetic orders. A method with structure_from starts from that ground state, whose runs its time leaves out, and so does one with relaxed_again_from, which then relaxes the crystal by its own method. Runs on elements and free atoms, which many crystals share, are mostly left out too. Machines differ, so like runs' times can differ severalfold. K-points are counted before symmetry."], "notes_on_several_methods": [{"methods": ["r²SCAN", "r²SCAN+D3", "r²SCAN+D4", "r²SCAN, corrected for spin–orbit coupling"], "note": "r²SCAN puts grey tin, the reference for Sn, too far below white tin, so a metal's formation energy can be about 0.1 eV too high for each Sn atom."}, {"methods": ["r²SCAN", "r²SCAN+rVV10", "r²SCAN+rVV10, corrected for spin–orbit coupling", "r²SCAN, corrected for spin–orbit coupling"], "note": "In tests, the formation energies of hafnium's oxides and nitrides differed by up to 0.07 eV per atom between programs that used the same functional."}], "calculated": {"the local density approximation": [{"method": "LDA", "program": "our DFT code", "notes": ["Its PAW files were made for PBE, and in tests two programs' LDA formation energies typically differed by 0.01 eV per atom, and by 0.02 in oxides."], "values": {"formation energy": -0.859}, "vCPU_hours": 0.061, "longest_run": "Our DFT code, LDA relaxation (8 atoms, 900 k-points, 5 steps): 13 s on 4 vCPUs (AMD EPYC)"}], "GGAs": [{"method": "BLYP", "program": "our DFT code", "values": {"formation energy": -0.625}, "vCPU_hours": 0.081, "longest_run": "Our DFT code, BLYP single point with band energies (8 atoms, 432 k-points, bands at 144 k-points): 10 s on 4 vCPUs (AMD EPYC)"}, {"method": "PBE", "program": "our DFT code", "values": {"formation energy": -0.752}, "vCPU_hours": 0.066, "longest_run": "Our DFT code, PBE relaxation (8 atoms, 900 k-points, 5 steps): 14 s on 4 vCPUs (AMD EPYC)"}, {"method": "PBEsol", "program": "our DFT code", "values": {"formation energy": -0.837}, "vCPU_hours": 0.062, "longest_run": "Our DFT code, PBEsol relaxation (8 atoms, 900 k-points, 5 steps): 13 s on 4 vCPUs (AMD EPYC)"}, {"method": "revPBE", "program": "our DFT code", "values": {"formation energy": -0.717}, "vCPU_hours": 0.066, "longest_run": "Our DFT code, revPBE relaxation (8 atoms, 900 k-points, 5 steps): 14 s on 4 vCPUs (AMD EPYC)"}, {"method": "RPBE", "program": "our DFT code", "values": {"formation energy": -0.704}, "vCPU_hours": 0.082, "longest_run": "Our DFT code, RPBE single point with band energies (8 atoms, 432 k-points, bands at 150 k-points): 11 s on 4 vCPUs (AMD EPYC)"}], "GGAs with dispersion forces": [{"method": "BEEF-vdW", "program": "VASP 6.6.1", "values": {"formation energy": -0.715}}, {"method": "optB86b-vdW", "program": "VASP 6.6.1", "values": {"formation energy": -0.823}}, {"method": "optB88-vdW", "program": "VASP 6.6.1", "values": {"formation energy": -0.787}}, {"method": "PBE+D3", "program": "our DFT code", "values": {"formation energy": -0.817}, "vCPU_hours": 0.069, "longest_run": "Our DFT code, PBE+D3 relaxation (8 atoms, 900 k-points, 7 steps): 16 s on 4 vCPUs (AMD EPYC)"}, {"method": "rev-vdW-DF2", "program": "VASP 6.6.1", "values": {"formation energy": -0.813}}, {"method": "revPBE+D3", "program": "our DFT code", "values": {"formation energy": -0.841}, "vCPU_hours": 0.066, "longest_run": "Our DFT code, revPBE+D3 relaxation (8 atoms, 900 k-points, 6 steps): 15 s on 4 vCPUs (AMD EPYC)"}, {"method": "rVV10", "program": "VASP 6.6.1", "values": {"formation energy": -0.67}}, {"method": "vdW-DF-cx", "program": "VASP 6.6.1", "values": {"formation energy": -0.85}}, {"method": "vdW-DF2", "program": "VASP 6.6.1", "values": {"formation energy": -0.547}}, {"method": "vdW-DF3-opt2", "program": "VASP 6.6.1", "values": {"formation energy": -0.816}}], "meta-GGAs": [{"method": "LAK", "program": "VASP 6.6.1", "values": {"formation energy": -0.684}}, {"method": "MS2", "program": "VASP 6.6.1", "values": {"formation energy": -0.785}}, {"method": "OFR2", "program": "VASP 6.6.1", "notes": ["In our tests this functional took one or more elements, which it isn't run on, to energies that seem too low by over 0.1 eV per atom. A compound could do the same."], "values": {"formation energy": -0.825}}, {"method": "r²SCAN", "program": "our DFT code", "values": {"formation energy": -0.833, "cohesive energy": 6.73}, "vCPU_hours": 0.1, "longest_run": "Our DFT code, r²SCAN single point with band energies (8 atoms, 432 k-points, bands at 150 k-points): 12 s on 4 vCPUs (AMD EPYC)"}, {"method": "r²SCAN", "program": "VASP 6.6.1", "values": {"formation energy": -0.843, "cohesive energy": 6.77}}, {"method": "r²SCAN+D3", "program": "our DFT code", "values": {"formation energy": -0.868}, "vCPU_hours": 0.1, "longest_run": "Our DFT code, r²SCAN+D3 single point with band energies (8 atoms, 432 k-points, bands at 150 k-points): 12 s on 4 vCPUs (AMD EPYC)"}, {"method": "r²SCAN+D4", "program": "our DFT code", "values": {"formation energy": -0.854}, "vCPU_hours": 0.1, "longest_run": "Our DFT code, r²SCAN+D4 single point with band energies (8 atoms, 432 k-points, bands at 150 k-points): 12 s on 4 vCPUs (AMD EPYC)"}, {"method": "r²SCAN+rVV10", "program": "our DFT code", "values": {"formation energy": -0.874, "cohesive energy": 7.01}, "vCPU_hours": 0.23, "longest_run": "Our DFT code, r²SCAN+rVV10 relaxation (8 atoms, 363 k-points, 6 steps): 14 s on 16 vCPUs (Intel Xeon)"}, {"method": "SCAN", "program": "VASP 6.6.1", "values": {"formation energy": -0.816}}, {"method": "r²SCAN+rVV10, corrected for spin–orbit coupling", "program": "our DFT code", "structure_from": "r²SCAN+rVV10", "spin_orbit_shift_from": {"formation energy": "r²SCAN+rVV10+SOC in our DFT code"}, "values": {"formation energy": -0.875}, "vCPU_hours": 0.15, "longest_run": "Our DFT code, r²SCAN+rVV10+SOC single point with density of states (8 atoms, 162 k-points, 1,296-point k-mesh for the density of states): 34 s on 16 vCPUs (Intel Xeon)"}, {"method": "r²SCAN, corrected for spin–orbit coupling", "program": "our DFT code", "structure_from": "r²SCAN", "spin_orbit_shift_from": {"formation energy": "r²SCAN+SOC in our DFT code"}, "values": {"formation energy": -0.834}, "vCPU_hours": 0.076, "longest_run": "Our DFT code, r²SCAN+SOC single point with density of states (8 atoms, 162 k-points, 1,296-point k-mesh for the density of states): 17 s on 16 vCPUs (AMD EPYC)"}], "hybrid functionals": [{"method": "B3LYP", "program": "our DFT code", "values": {"formation energy": -0.707}, "vCPU_hours": 1.2, "longest_run": "Our DFT code, B3LYP relaxation (8 atoms, 128 k-points, 6 steps): 4.2 min on 16 vCPUs (AMD EPYC)"}, {"method": "HSE06", "program": "our DFT code", "values": {"formation energy": -0.838}, "vCPU_hours": 1.3, "longest_run": "Our DFT code, HSE06 relaxation (8 atoms, 128 k-points, 5 steps): 4.6 min on 16 vCPUs (Intel Xeon)"}, {"method": "HSE06+D3", "program": "our DFT code", "values": {"formation energy": -0.946}, "vCPU_hours": 1.0, "longest_run": "Our DFT code, HSE06+D3 relaxation (8 atoms, 128 k-points, 6 steps): 3.2 min on 16 vCPUs (AMD EPYC)"}, {"method": "HSEsol", "program": "our DFT code", "values": {"formation energy": -0.895}, "vCPU_hours": 1.2, "longest_run": "Our DFT code, HSEsol relaxation (8 atoms, 128 k-points, 5 steps): 4.2 min on 16 vCPUs (Intel Xeon)"}, {"method": "PBE0", "program": "our DFT code", "values": {"formation energy": -0.83}, "vCPU_hours": 1.2, "longest_run": "Our DFT code, PBE0 relaxation (8 atoms, 128 k-points, 5 steps): 4.2 min on 16 vCPUs (Intel Xeon)"}, {"method": "r²SCAN0", "program": "our DFT code", "values": {"formation energy": -0.87}, "vCPU_hours": 1.2, "longest_run": "Our DFT code, r²SCAN0 relaxation (8 atoms, 128 k-points, 6 steps): 4.0 min on 16 vCPUs (AMD EPYC)"}, {"method": "r²SCANh", "program": "our DFT code", "values": {"formation energy": -0.849}, "vCPU_hours": 1.9, "longest_run": "Our DFT code, r²SCANh relaxation (8 atoms, 128 k-points, 5 steps): 6.8 min on 16 vCPUs (Intel Xeon)"}, {"method": "HSE06, corrected for spin–orbit coupling", "program": "our DFT code", "structure_from": "HSE06", "spin_orbit_shift_from": {"formation energy": "r²SCAN+SOC in our DFT code"}, "values": {"formation energy": -0.838}, "vCPU_hours": 0.053, "longest_run": "Our DFT code, r²SCAN+SOC single point with density of states (8 atoms, 162 k-points, 1,296-point k-mesh for the density of states): 12 s on 16 vCPUs (AMD EPYC)"}]}, "without_a_value": [{"methods": ["AM05 in VASP"], "why": "It ran, and gave no value of this that we count. Its report says: Elemental C couldn't be calculated in AM05, so there is no formation energy."}, {"methods": ["revTPSS in VASP"], "why": "Our set-up doesn't run it."}]}